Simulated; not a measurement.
{"material": "amorphous La₅₇Hf₄₃ oxide", "family": "amorphous high-κ oxides", "design": {"base": "La", "second": "Hf", "second_percent": 43, "third": null, "third_percent": 0, "fourth": null, "fourth_percent": 0, "nitrogen": 0}, "nominal_atomic_percent": {"Hf": 15.84, "La": 20.99, "O": 63.17}, "method": "One cell of this glass, which learned potentials quenched from the melt and DFT then relaxed. One cell's values scatter about the glass's. Springs kept the hot anions from pairing. So fast a quench leaves more disorder than a real glass has, and the composition may really crystallise or unmix. VASP then calculated the cells in r²SCAN+rVV10 at one k-point, without spin. A learned potential proposes how the ions follow a strain or a field, and directions in which it slides are pinned. That can leave one cell's modulus a fifth too high. The moduli are Voigt's averages, an upper bound. Neighbours are counted within 1.32 times the cation's usual distance to its three nearest anions, and their means are over the cations. The mean bond length averages each kind of bond's median. The formation energy is from the elements' crystals and molecules, with no correction. The electrons' responses are plain r²SCAN's. The spectrum is of independent electrons on a finer mesh, with the empty bands raised by HSE06's shift. Tauc's line is fitted where α is 30,000 to 200,000 per cm, and no gap is given where it ends well below the cells' lowest transitions. The index is at 633 nm, from ε∞ in a finite field, with that spectrum's dispersion.", "check_against_measurements": {"summary": "Against measurements on dense films and bulk glasses of oxides and oxynitrides, this method's mean error, and its root-mean-square error in a change, were: density 1% low and 5% (45 cases); Young's modulus 18% low and 21% (29 cases); index 1% high and 3% (34 cases); dielectric constant κ 3% low and 37% (76 cases); Tauc gap 13% low and 23% (31 cases, and 1 with no value). Over amorphous materials of all sorts, they were 1% high and 2% for 50 bond lengths, and 1% high and 13% for 53 coordination numbers. No formation energy or thermal conductivity was compared.", "properties": {"density": {"bar": "met", "least_change_taken_as_resolved": "12%"}, "Young's modulus": {"bar": "missed, with an error in a change of 21% (23% among films), against a bar of 11% and 64% for predicting no change", "least_change_taken_as_resolved": "26%"}, "refractive index": {"bar": "missed, with an error in a change of 4.1% among films, against a bar of 3.5% and 19% for predicting no change", "least_change_taken_as_resolved": "7%"}, "dielectric constant κ": {"bar": "missed, with an error in a change of 37% (45% among films), against a bar of 15% and 90% for predicting no change", "least_change_taken_as_resolved": "57%"}, "Tauc gap": {"bar": "missed, with an error in a change of 23%, against a bar of 9% and 39% for predicting no change", "least_change_taken_as_resolved": "26%"}, "mean bond length": {"bar": "missed, with an error in a change of 2.7% among films, against a bar of 2% and 22% for predicting no change", "least_change_taken_as_resolved": "4%"}, "mean coordination number": {"bar": "missed, with an error in a change of 13% (15% among films), against a bar of 10% and 69% for predicting no change", "least_change_taken_as_resolved": "17%"}}}, "known_limit": "In the comparison with measurements, five of nine films with much La or Zr had a calculated κ of 1.6 to 1.8 times the measured one, though two of LaLuO₃ had a third too little. So a rise in κ that comes from adding either may not be real.", "atoms_in_the_cell": {"Hf": 16, "La": 22, "O": 65}, "density_g_per_cm3": 7.69, "youngs_modulus_gpa": 95.504, "mean_coordination": 6.763, "mean_bond_length_angstrom": 2.352, "formation_energy_ev_per_atom": -3.762, "static_dielectric_constant": 23.76, "refractive_index": 2.099, "tauc_gap_ev": 5.165, "bulk_modulus_gpa": 104.948, "shear_modulus_gpa": 35.416, "electronic_dielectric_constant": 4.273, "hse06_gap_between_levels_at_gamma_ev": 4.662, "failures": [], "structure_from_the_learned_potential": {"cubic_cell_side_angstrom": 11.5, "positions_angstrom": {"Hf": [[1.94, 4.887, 0.178], [7.922, 1.491, 0.259], [1.516, 3.246, 2.982], [6.327, 7.446, 4.354], [3.263, 8.82, 0.867], [9.459, 10.211, 0.777], [0.693, 4.7, 5.633], [6.096, 0.967, 9.252], [9.356, 1.1, 8.784], [10.156, 4.573, 1.368], [9.407, 5.475, 4.249], [3.879, 5.298, 5.508], [4.333, 6.145, 1.62], [10.907, 6.723, 10.356], [0.517, 7.816, 6.257], [7.088, 2.884, 6.482]], "La": [[6.282, 3.76, 3.103], [6.482, 10.364, 6.664], [0.243, 1.793, 11.27], [2.658, 6.939, 8.927], [6.186, 10.185, 2.086], [7.97, 7.108, 0.962], [2.564, 3.083, 8.546], [5.786, 8.965, 10.202], [0.817, 7.078, 2.797], [0.826, 9.99, 10.579], [10.006, 4.368, 8.083], [3.265, 9.032, 4.88], [3.96, 1.432, 5.164], [4.019, 1.659, 0.692], [6.888, 6.593, 7.536], [2.966, 10.745, 8.148], [0.338, 0.983, 6.152], [9.375, 1.681, 3.482], [6.08, 4.357, 10.555], [9.502, 9.114, 4.497], [0.806, 10.965, 2.906], [9.417, 9.226, 8.669]], "O": [[6.309, 5.532, 1.27], [5.321, 3.797, 5.595], [2.594, 1.291, 7.143], [9.33, 5.366, 11.247], [1.925, 0.392, 9.998], [5.617, 6.59, 9.523], [0.174, 2.096, 3.997], [11.233, 11.28, 0.816], [10.149, 8.607, 11.06], [4.954, 7.03, 5.974], [0.638, 3.239, 7.021], [1.365, 9.194, 1.236], [4.958, 5.852, 3.607], [8.961, 2.165, 7.094], [10.656, 6.996, 4.814], [2.467, 3.697, 4.832], [3.345, 5.07, 7.44], [4.109, 4.534, 0.262], [5.162, 10.725, 8.743], [4.573, 2.138, 2.958], [2.898, 6.78, 0.098], [10.56, 2.606, 9.441], [4.0, 10.623, 1.4], [1.01, 5.393, 9.831], [7.619, 9.344, 0.293], [9.485, 6.724, 8.884], [9.238, 0.138, 10.699], [9.538, 2.544, 0.94], [9.67, 6.332, 2.37], [10.306, 11.329, 4.587], [7.55, 8.214, 2.947], [1.944, 1.588, 1.891], [2.195, 3.065, 10.823], [6.497, 2.741, 0.893], [3.195, 7.757, 2.636], [5.945, 1.447, 7.154], [3.222, 9.112, 10.255], [5.243, 8.022, 0.97], [7.406, 2.203, 4.612], [7.801, 11.328, 8.357], [0.093, 4.763, 3.582], [7.485, 8.369, 5.756], [0.37, 6.02, 7.148], [7.668, 2.2, 9.834], [0.467, 3.667, 1.188], [2.24, 8.606, 7.095], [8.866, 3.986, 2.947], [8.248, 0.117, 1.848], [5.439, 9.284, 4.095], [10.23, 9.362, 2.38], [10.486, 8.959, 6.709], [10.101, 4.372, 5.74], [2.514, 5.008, 2.21], [7.458, 4.383, 7.814], [4.792, 2.421, 9.708], [10.815, 11.341, 8.276], [0.188, 6.11, 0.695], [4.328, 10.712, 6.166], [6.185, 0.284, 11.187], [0.565, 8.039, 9.321], [2.048, 6.351, 5.136], [7.163, 8.718, 8.405], [2.128, 11.497, 4.726], [0.916, 8.891, 4.464], [7.536, 5.789, 4.829]]}}, "structure_relaxed_by_dft": {"cubic_cell_side_angstrom": 11.45, "positions_angstrom": {"Hf": [[1.929, 4.868, 0.17], [7.883, 1.45, 0.335], [1.851, 3.121, 2.911], [6.305, 7.444, 4.351], [3.245, 8.799, 0.851], [9.447, 10.124, 0.8], [0.619, 4.547, 5.438], [6.116, 0.956, 9.2], [9.345, 1.086, 8.797], [10.189, 4.554, 1.415], [9.306, 5.514, 4.204], [3.827, 5.309, 5.479], [4.298, 6.136, 1.604], [10.884, 6.667, 10.284], [0.527, 7.712, 6.253], [7.079, 2.868, 6.412]], "La": [[6.177, 3.759, 3.094], [6.433, 10.287, 6.626], [0.221, 1.774, 11.258], [2.783, 6.931, 8.944], [6.192, 10.106, 2.06], [7.939, 7.014, 0.918], [2.461, 3.189, 8.502], [5.799, 8.956, 10.162], [0.766, 7.093, 2.774], [0.807, 9.946, 10.467], [9.965, 4.334, 7.981], [3.258, 9.002, 4.88], [3.924, 1.478, 5.248], [3.85, 1.484, 0.485], [6.791, 6.526, 7.491], [2.959, 10.711, 8.152], [0.354, 0.954, 6.141], [9.428, 1.84, 3.541], [6.044, 4.296, 10.508], [9.493, 9.144, 4.501], [0.849, 10.887, 2.853], [9.374, 9.132, 8.61]], "O": [[6.252, 5.462, 1.272], [5.306, 3.793, 5.57], [2.587, 1.331, 7.166], [9.332, 5.307, 11.204], [2.128, 0.363, 10.179], [5.522, 6.566, 9.481], [0.355, 2.32, 4.122], [11.187, 11.172, 0.772], [10.123, 8.529, 10.99], [4.887, 7.096, 5.935], [0.568, 3.183, 6.96], [1.345, 9.132, 1.18], [4.917, 5.859, 3.607], [8.926, 2.08, 7.052], [10.525, 7.024, 4.81], [2.505, 3.723, 4.909], [3.423, 5.103, 7.45], [4.06, 4.609, 0.135], [5.144, 10.685, 8.715], [3.921, 2.507, 2.928], [2.847, 6.801, 0.122], [10.534, 2.614, 9.401], [3.986, 10.6, 1.421], [1.074, 5.352, 9.748], [7.625, 9.261, 0.263], [9.445, 6.665, 8.832], [9.184, 0.14, 10.701], [9.526, 2.507, 1.025], [9.626, 6.348, 2.324], [10.35, 11.374, 4.494], [7.508, 8.146, 2.913], [1.804, 1.411, 1.779], [2.196, 3.031, 10.776], [6.387, 2.616, 0.992], [3.197, 7.775, 2.64], [5.948, 1.434, 7.106], [3.251, 9.066, 10.19], [5.224, 7.999, 0.96], [7.314, 2.138, 4.522], [7.797, 11.261, 8.333], [11.446, 4.832, 3.453], [7.514, 8.319, 5.736], [0.247, 5.864, 6.994], [7.663, 2.186, 9.854], [0.558, 3.621, 1.224], [2.26, 8.537, 7.077], [8.715, 4.047, 2.885], [8.24, 0.069, 1.9], [5.51, 9.361, 4.162], [10.247, 9.25, 2.378], [10.51, 8.984, 6.684], [9.937, 4.232, 5.577], [2.537, 5.018, 2.199], [7.418, 4.33, 7.787], [4.777, 2.384, 9.648], [10.87, 11.283, 8.413], [0.202, 6.063, 0.665], [4.274, 10.689, 6.193], [6.175, 0.223, 11.126], [0.567, 7.981, 9.215], [1.978, 6.302, 5.101], [7.114, 8.646, 8.347], [2.145, 0.029, 4.713], [0.915, 8.853, 4.48], [7.434, 5.756, 4.846]]}}, "run_times": ["melt and quench on the learned potential PET-MAD-S 1.6, 5 runs (98 to 103 atoms): 5,199 to 12,194 s each on 4 vCPUs (AMD EPYC, Intel Xeon).", "r²SCAN+rVV10 relaxation in VASP, 6 runs (98 to 103 atoms): 651 to 2,847 s each on 16 vCPUs (AMD EPYC, Intel Xeon).", "r²SCAN response to a field in VASP, 4 runs (98 to 103 atoms): 1,911 to 3,703 s each on 16 vCPUs (AMD EPYC, Intel Xeon).", "r²SCAN+rVV10 force constants in VASP, 4 runs (98 to 103 atoms): 771 to 2,779 s each on 16 vCPUs (AMD EPYC, Intel Xeon).", "r²SCAN+rVV10 elastic constants in VASP, 6 runs (98 to 103 atoms): 1,272 to 3,362 s each on 16 vCPUs (AMD EPYC, Intel Xeon).", "HSE06 levels in VASP, 4 runs (98 to 103 atoms): 362 to 660 s each on 16 vCPUs (AMD EPYC, Intel Xeon).", "r²SCAN optical spectrum in VASP, 4 runs (98 to 103 atoms): 865 to 1,078 s each on 16 vCPUs (AMD EPYC, Intel Xeon).", "r²SCAN response to a field in VASP (again, by damped steps, as the Born charges had missed their sum rule) (98 atoms): 1,827 s on 16 vCPUs (Intel Xeon).", "melt and quench on the learned potential PET-MAD-S 1.6 (with VASP's single points, to correct its pressure) (103 atoms): 8,940 s on 4 vCPUs (Intel Xeon)."]}